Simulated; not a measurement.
{"formula": "Fe4Ga", "space_group": "I4/m", "property": "electric field gradients and quadrupole couplings", "method": {"name": "r²SCAN", "program": "dft", "known_error": "In our tests on 74 crystals, none a known magnet or with a U, 83 quadrupole couplings lay typically 10% from the measured ones, but small ones can be far off, and in four salts with nearly degenerate d orbitals Fe's Mössbauer splittings were mostly 1.6 to 3 times too large."}, "notes": ["The gradients are for atoms at rest. Vzz is the tensor's principal value of largest size. A coupling is the size of eQVzz/h, for the isotope's tabulated quadrupole moment Q (Stone, IAEA, INDC(NDS)-0833, 2021).", "The gradients are those of the magnetic state, whose order, uneven filling of the orbitals or slight distortion can give a site a gradient or an asymmetry that the structure's symmetry forbids. Where it makes a site's atoms differ, the largest is given. An NQR line leaves out the hyperfine field of that order, which would split it.", "The remaining notes are on the crystal's structure and ground state.", "r²SCAN puts the magnetic metals Cr, Fe and Co too low in energy beside many of their compounds, so one that has been made can seem unstable, most of all where that element is among its competing phases.", "r²SCAN can give a metal moments that are too large, or that the real one lacks, and can choose the wrong order."], "caution": "Some of these results are doubtful; see the notes after them.", "structure": {"cell": {"a": 5.58, "c": 3.917}, "sites": [["Fe", "8h", 0.2018, 0.4008, 0], ["Ga", "2a", 0, 0, 0]], "relaxed_in": "r²SCAN", "starting_structure": "a calculated one from the Alexandria database"}, "values": {"sites": {"Fe": {"Vzz_1e21_V_per_m2": -2.21, "asymmetry": 0.88}, "Ga": {"Vzz_1e21_V_per_m2": -0.45, "asymmetry": 0.0, "Vzz_axis": "along c", "isotope": "69Ga", "quadrupole_coupling_size_MHz": 1.85, "highest_NQR_line_MHz": 0.923}}}, "ground_state": {"method": "r²SCAN", "program": "dft", "energy_above_hull_meV_per_atom": 69, "magnetic_order": "ferromagnetic"}, "notes_on_the_results": {"notes": ["At Ga, a coarser mesh of k-points changes the gradient by 8%.", "By Löwdin's projections, Ga's p orbital along the axis of Vzz holds 1.01 electrons, and the two across it 1.00 each on average. These counts move charge from anions to cations, so they compare only between sites with like neighbours, and to about 0.03 electron. In our tests an imbalance of under 0.2 electron followed the gradient poorly.", "At Fe, a coarser mesh of k-points may change the gradient by up to a quarter, or by 0.04 × 10²¹ V/m² where it is small.", "Where the asymmetry is near 1, Vzz's sign and axis say little.", "The remaining notes are on the crystal's structure and ground state.", "Learned potentials relaxed some other structures of this formula and put them higher, and DFT didn't calculate them, so one may still be lower."]}, "run_times": {"this_property": ["r²SCAN single point with electric field gradients, 2 runs (5 atoms, spin-polarised): 27 s (3,072 k-points) and 44 s (6,912 k-points) on 16 vCPUs (AMD EPYC).", "r²SCAN single point (5 atoms, 2,048 k-points, spin-polarised): 23 s on 16 vCPUs (AMD EPYC).", "Together these used 25 vCPU-minutes."]}}